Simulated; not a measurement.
{"material": "amorphous SiO₂/largely crystalline HfO₂ with an oxide layer of 75% Dy and 25% Lu", "family": "dipole layers between amorphous silica and largely crystalline hafnia", "design": {"dopant": "Dy", "codopant": "Lu", "share": 25}, "added_cations_1e14_per_cm2": {"Dy": 5.44, "Lu": 1.81}, "method": "Learned potentials made this structure. NEP89 quenched the two films, and PET-MAD relaxed them, and then, with every mass set to 25 u, melted the middle of the stack at 5000 K, held it at 3200 K for 4.5 ps, cooled it to 1400 K in 9 ps and then to 100 K, and relaxed it. r²SCAN in our DFT code at 500 eV (PAW, Γ point, dipole correction) then relaxed it for up to 12 steps, towards 0.12 eV/Å. Atoms tagged 0 stayed where the potentials put them, and those tagged 2 moved as one body. The undoped stacks' and crystalline oxides' values were calculated beforehand in our DFT code, with the same PAW files. A threshold shift is the vacuum step of a blank, which is the same stack with a layer of HfO₂, less this stack's. The learned potential is poor for open 4f shells, so it melted Y in place of Dy, and only the DFT relaxation tells the two apart. There Dy is trivalent, with its 4f electrons held in the core, so their levels are left out of the gap.", "check_against_measurements": "This method missed its check: for six elements, differences between mean shifts were 0.32 V off, where 0.25 was allowed and predicting no change gives 0.44. That supports a large change's direction, and not its size. The other quantities are unchecked. Measured with Dy alone, in other stacks: about −0.25 V from a 1 nm cap, of which an unknown share reached the interface (Van Elshocht et al., Journal of Vacuum Science and Technology B 27, 209, 2009). No measured shift was compared for Lu.", "limits": "There is no silicon channel, gate metal or fixed charge, and the layer was put at the interface by hand. The potentials have no explicit long-range electrostatics. PET-MAD's energies favour large dipoles more than r²SCAN's do, so it probably exaggerates differences between layers. The slab's free faces can set its gap. The melt's height is fixed by an assumed volume for each oxide, which the added thickness mostly repeats.", "note": "This is one small glass. Its step scatters from glass to glass by 0.6 to 1.2 V, depending on the layer, so only the mean of many is a prediction. A state's shares are as our DFT code divides it among the atoms, and another division would give other shares.", "caution": "Some of these results are doubtful; see the notes after them.", "zero_of_the_shifts": "The blank only adds HfO₂ to HfO₂, which should shift nothing, yet its vacuum step lies 0.26 ± 0.05 V from that of the stack with no layer, for an unknown cause. So the zero of these shifts is unsure by about that much, and those from the blank were mostly more negative than the measured ones.", "threshold_shift_of_all_cells_V": {"mean": -0.38, "standard_error": 0.07, "cells": 128, "mean_from_the_stack_with_no_layer": -0.116}, "r2SCAN": {"vacuum_step_hafnia_less_silica_eV": -1.382, "slab_gap_eV": 3.855, "highest_filled_state_shares": {"Si": 0.01, "O": 0.93, "Hf": 0.01, "Dy": 0.02, "Lu": 0.03}, "lowest_empty_state_shares": {"Si": 0.0, "O": 0.39, "Hf": 0.61, "Dy": 0.0, "Lu": 0.0}, "threshold_shift_V": -0.244, "largest_force_left_eV_per_angstrom": 0.119, "dopants": {"Dy": {"effective_coordination_number": 5.89, "oxygen_bond_angstrom": 2.3, "share_of_its_oxygens_on_Si": 0.44, "share_of_its_oxygens_on_Hf": 0.56}, "Lu": {"effective_coordination_number": 4.51, "oxygen_bond_angstrom": 2.16, "share_of_its_oxygens_on_Si": 0.6, "share_of_its_oxygens_on_Hf": 0.3}}, "Si_O_Si_bridges": 41, "oxygens_on_one_Si": 14, "O_O_bonds": 0}, "structure_from_the_learned_potentials": {"cell_angstrom": [10.5, 10.5, 29.0], "elements": "Si Si O O Si O O Si O Si Si Si O O O O Si Si O O O O Si O O O O O Si O Si O O O O O Si O Si O Si O O O O O O O O O Si O Si Si Si Si O Si O O O O O Si Si O O O O O O Si O O O O O O Hf O O O O O Hf O O Hf O Hf O O Hf O O O Hf Hf O Hf Hf O O Hf O O O O Hf Hf O Hf Hf Hf O O O O Hf O O O O O O O Hf O Hf Hf O O Hf O O O O Hf Hf Hf O Hf O O O Dy Dy Dy Dy O Lu O O Dy O O O O O O O O Dy Lu", "tags": "10011110111001011101001010100101101010011100011111101000111000010011101011221221211222222111112112122221121222212121111222111111212221212121112211111111111111111111", "positions_angstrom": [[8.908, 3.015, 16.637], [10.06, 7.42, 6.4], [2.42, 7.739, 7.538], [3.531, 8.118, 9.904], [3.176, 6.753, 13.061], [1.931, 3.259, 12.076], [6.149, 5.546, 10.213], [6.4, 3.985, 6.946], [5.794, 0.138, 10.839], [2.51, 1.698, 12.185], [8.392, 2.231, 11.373], [7.18, 6.887, 6.094], [9.618, 8.591, 7.452], [4.15, 1.623, 12.378], [2.889, 2.609, 8.462], [1.343, 9.443, 10.378], [0.632, 3.614, 11.157], [7.465, 4.745, 9.725], [6.654, 5.325, 6.004], [0.27, 5.113, 11.743], [2.307, 5.9, 5.742], [6.117, 7.909, 5.363], [4.975, 4.99, 11.231], [0.992, 3.598, 6.936], [4.075, 4.158, 10.143], [8.722, 7.001, 5.534], [9.413, 7.385, 12.244], [6.251, 1.048, 8.51], [8.091, 9.01, 7.816], [4.358, 4.118, 15.957], [3.432, 8.661, 8.388], [2.166, 1.238, 10.636], [7.98, 8.334, 14.401], [0.709, 1.144, 8.384], [0.682, 3.537, 9.552], [4.889, 4.062, 7.516], [9.268, 5.842, 11.783], [2.571, 5.163, 8.217], [4.986, 8.916, 5.988], [2.106, 7.729, 12.268], [1.696, 0.254, 9.43], [2.295, 5.653, 13.864], [0.806, 8.001, 5.496], [0.138, 6.085, 7.161], [6.625, 2.439, 6.365], [7.725, 1.888, 12.8], [8.282, 0.98, 10.376], [8.604, 4.974, 13.013], [9.943, 2.616, 11.643], [8.704, 5.676, 10.265], [2.637, 8.739, 11.123], [2.778, 10.134, 8.381], [9.451, 8.015, 13.782], [1.266, 2.675, 8.271], [3.678, 4.028, 8.582], [6.469, 0.862, 6.885], [4.099, 6.201, 11.859], [4.932, 0.188, 12.204], [7.59, 3.404, 10.619], [7.447, 4.266, 8.145], [7.717, 10.283, 6.829], [4.834, 8.659, 7.594], [3.55, 8.438, 5.301], [6.96, 0.276, 9.764], [1.484, 5.181, 6.991], [7.299, 7.582, 7.579], [1.211, 0.808, 16.331], [7.628, 9.377, 9.304], [5.572, 4.206, 12.481], [5.354, 0.035, 5.96], [3.659, 9.675, 11.981], [2.321, 7.546, 5.923], [6.406, 7.676, 16.378], [7.636, 4.201, 20.122], [3.482, 4.285, 23.648], [5.928, 7.779, 23.695], [7.619, 2.835, 17.716], [6.247, 6.028, 21.883], [7.364, 0.78, 22.163], [5.006, 9.49, 17.849], [3.527, 6.024, 21.687], [9.932, 6.753, 18.172], [2.234, 7.701, 19.933], [8.781, 9.527, 21.686], [7.365, 4.279, 22.169], [8.735, 7.78, 23.644], [3.481, 0.78, 23.638], [2.116, 7.777, 22.165], [5.923, 0.775, 23.688], [0.992, 4.167, 17.963], [2.338, 0.811, 20.043], [1.806, 7.905, 16.197], [8.831, 9.72, 19.595], [4.69, 6.177, 17.717], [8.729, 0.782, 23.64], [4.805, 7.736, 19.8], [1.176, 7.855, 18.056], [10.029, 6.027, 23.272], [7.821, 7.769, 20.016], [2.116, 4.279, 22.169], [4.781, 9.525, 23.267], [6.246, 2.53, 21.881], [1.001, 9.528, 21.885], [6.226, 0.65, 17.999], [2.24, 2.521, 18.094], [5.926, 4.274, 23.699], [7.282, 5.917, 18.144], [8.775, 2.533, 21.687], [4.778, 6.026, 23.275], [2.113, 0.779, 22.168], [3.526, 2.535, 21.688], [8.721, 5.882, 19.555], [7.368, 7.777, 22.169], [3.744, 2.516, 19.549], [0.997, 6.027, 21.878], [10.055, 0.929, 19.805], [4.866, 0.766, 19.69], [7.503, 9.472, 18.182], [8.835, 2.6, 19.567], [8.733, 4.285, 23.645], [3.529, 9.525, 21.682], [0.996, 2.528, 21.878], [2.339, 9.623, 18.167], [1.622, 4.109, 15.981], [2.346, 4.258, 20.008], [9.604, 4.501, 16.492], [1.02, 0.682, 18.333], [10.03, 6.758, 14.699], [10.028, 9.527, 23.274], [3.607, 5.95, 19.521], [0.678, 7.775, 23.695], [0.672, 0.779, 23.696], [4.778, 2.528, 23.274], [6.978, 4.697, 15.712], [0.676, 4.275, 23.695], [10.076, 4.286, 19.434], [3.485, 7.778, 23.637], [3.737, 9.552, 19.568], [10.027, 2.528, 23.272], [5.745, 4.3, 17.362], [4.837, 4.243, 19.352], [6.232, 7.771, 18.334], [6.252, 9.526, 21.875], [8.775, 6.03, 21.686], [2.101, 5.886, 18.009], [0.363, 4.768, 14.298], [3.169, 6.009, 15.938], [5.246, 9.212, 15.28], [3.128, 2.156, 15.972], [8.682, 2.349, 15.202], [1.681, 9.876, 14.908], [3.652, 0.13, 15.378], [5.911, 10.258, 13.408], [8.046, 0.244, 14.346], [3.984, 7.496, 14.271], [10.331, 9.41, 18.31], [10.186, 9.453, 13.949], [6.675, 0.388, 16.034], [10.038, 2.359, 17.703], [4.92, 2.274, 17.649], [7.531, 0.908, 19.845], [1.814, 1.05, 13.459], [8.214, 6.491, 16.088], [7.058, 3.747, 13.798]]}, "structure_after_r2SCAN": {"cell_angstrom": [10.5, 10.5, 29.0], "elements": "Si Si O O Si O O Si O Si Si Si O O O O Si Si O O O O Si O O O O O Si O Si O O O O O Si O Si O Si O O O O O O O O O Si O Si Si Si Si O Si O O O O O Si Si O O O O O O Si O O O O O O Hf O O O O O Hf O O Hf O Hf O O Hf O O O Hf Hf O Hf Hf O O Hf O O O O Hf Hf O Hf Hf Hf O O O O Hf O O O O O O O Hf O Hf Hf O O Hf O O O O Hf Hf Hf O Hf O O O Dy Dy Dy Dy O Lu O O Dy O O O O O O O O Dy Lu", "tags": "10011110111001011101001010100101101010011100011111101000111000010011101011221221211222222111112112122221121222212121111222111111212221212121112211111111111111111111", "positions_angstrom": [[8.69, 2.964, 16.444], [10.06, 7.42, 6.4], [2.42, 7.739, 7.538], [3.495, 8.118, 9.899], [3.011, 6.704, 12.948], [1.899, 3.307, 11.982], [6.091, 5.562, 10.197], [6.4, 3.985, 6.946], [5.747, 0.086, 10.774], [2.487, 1.76, 12.132], [8.355, 2.226, 11.3], [7.18, 6.887, 6.094], [9.618, 8.591, 7.452], [4.126, 1.637, 12.274], [2.889, 2.609, 8.462], [1.274, 9.438, 10.318], [0.577, 3.64, 11.106], [7.404, 4.758, 9.703], [6.654, 5.325, 6.004], [0.185, 5.138, 11.664], [2.307, 5.9, 5.742], [6.117, 7.909, 5.363], [4.9, 5.009, 11.195], [0.992, 3.598, 6.936], [4.063, 4.107, 10.131], [8.722, 7.001, 5.534], [9.27, 7.404, 12.126], [6.251, 1.048, 8.51], [8.091, 9.01, 7.816], [4.16, 4.01, 15.756], [3.432, 8.661, 8.388], [2.108, 1.228, 10.625], [7.836, 8.294, 14.307], [0.709, 1.144, 8.384], [0.635, 3.549, 9.51], [4.889, 4.062, 7.516], [9.181, 5.86, 11.681], [2.571, 5.163, 8.217], [4.986, 8.916, 5.988], [1.975, 7.748, 12.204], [1.674, 0.25, 9.406], [2.109, 5.595, 13.695], [0.806, 8.001, 5.496], [0.138, 6.085, 7.161], [6.625, 2.439, 6.365], [7.62, 1.818, 12.663], [8.281, 0.996, 10.281], [8.503, 4.975, 12.891], [9.895, 2.642, 11.619], [8.652, 5.699, 10.158], [2.556, 8.74, 11.076], [2.778, 10.134, 8.381], [9.301, 7.988, 13.676], [1.266, 2.675, 8.271], [3.678, 4.028, 8.582], [6.469, 0.862, 6.885], [3.951, 6.202, 11.741], [4.859, 0.177, 12.115], [7.536, 3.425, 10.61], [7.447, 4.266, 8.145], [7.717, 10.283, 6.829], [4.834, 8.659, 7.594], [3.55, 8.438, 5.301], [6.946, 0.254, 9.744], [1.484, 5.181, 6.991], [7.299, 7.582, 7.579], [0.971, 0.702, 16.097], [7.621, 9.356, 9.302], [5.444, 4.247, 12.468], [5.354, 0.035, 5.96], [3.558, 9.687, 11.946], [2.321, 7.546, 5.923], [6.171, 7.53, 16.185], [7.333, 4.077, 19.874], [3.142, 4.161, 23.39], [5.587, 7.655, 23.437], [7.402, 2.786, 17.502], [5.907, 5.904, 21.625], [7.024, 0.656, 21.905], [4.74, 9.356, 17.631], [3.186, 5.9, 21.429], [9.596, 6.69, 17.917], [1.897, 7.59, 19.691], [8.441, 9.403, 21.428], [7.024, 4.155, 21.911], [8.395, 7.656, 23.386], [3.141, 0.656, 23.38], [1.776, 7.653, 21.907], [5.582, 0.651, 23.43], [0.771, 4.04, 17.761], [2.027, 0.696, 19.791], [1.573, 7.815, 15.966], [8.546, 9.607, 19.345], [4.436, 6.07, 17.522], [8.389, 0.658, 23.382], [4.486, 7.615, 19.586], [0.882, 7.751, 17.792], [9.689, 5.903, 23.014], [7.5, 7.647, 19.775], [1.776, 4.155, 21.911], [4.44, 9.401, 23.009], [5.906, 2.406, 21.623], [0.661, 9.404, 21.627], [5.94, 0.52, 17.808], [2.005, 2.388, 17.833], [5.586, 4.15, 23.441], [6.999, 5.782, 17.934], [8.434, 2.409, 21.429], [4.438, 5.902, 23.017], [1.772, 0.655, 21.909], [3.185, 2.411, 21.43], [8.428, 5.76, 19.317], [7.027, 7.653, 21.91], [3.472, 2.388, 19.302], [0.656, 5.903, 21.62], [9.755, 0.813, 19.562], [4.558, 0.631, 19.48], [7.228, 9.341, 17.952], [8.562, 2.494, 19.33], [8.393, 4.161, 23.387], [3.188, 9.401, 21.424], [0.655, 2.404, 21.62], [2.056, 9.503, 17.918], [1.435, 4.024, 15.789], [2.016, 4.134, 19.732], [9.421, 4.428, 16.297], [0.74, 0.568, 18.086], [9.868, 6.719, 14.565], [9.688, 9.403, 23.016], [3.308, 5.842, 19.286], [0.337, 7.651, 23.437], [0.332, 0.655, 23.438], [4.438, 2.404, 23.016], [6.807, 4.607, 15.559], [0.336, 4.151, 23.437], [9.784, 4.187, 19.181], [3.145, 7.654, 23.379], [3.433, 9.426, 19.324], [9.686, 2.404, 23.014], [5.522, 4.19, 17.17], [4.524, 4.137, 19.146], [5.946, 7.642, 18.13], [5.912, 9.402, 21.617], [8.435, 5.906, 21.428], [1.819, 5.801, 17.769], [0.166, 4.726, 14.156], [2.972, 5.9, 15.761], [5.099, 9.112, 15.107], [2.881, 2.062, 15.7], [8.484, 2.288, 15.017], [1.554, 9.775, 14.724], [3.496, 0.014, 15.246], [5.824, 10.215, 13.308], [7.896, 0.189, 14.223], [3.825, 7.409, 14.166], [10.048, 9.312, 18.057], [10.032, 9.431, 13.807], [6.503, 0.304, 15.882], [9.807, 2.258, 17.48], [4.699, 2.171, 17.46], [7.233, 0.796, 19.59], [1.819, 1.194, 13.469], [8.018, 6.42, 15.93], [6.987, 3.69, 13.666]]}, "notes_on_the_results": {"known_limit": "Where our DFT code holds a lanthanide's 4f shell in the core, it uses pslibrary's PAW files with an added f projector. That projector was set by agreement with VASP, so a repeat in VASP isn't wholly independent. "}, "run_times": ["melt and quench of 2 cells with the learned potential PET-MAD, 64 runs (164 atoms): 1,991 to 6,834 s each on 4 vCPUs (AMD EPYC, Intel Xeon).", "r²SCAN relaxation in our DFT code, 128 runs (164 atoms): 151 to 884 s each on 16 vCPUs (AMD EPYC, Intel Xeon).", "HSE06 single point in our DFT code, 4 runs (164 atoms): 485 to 964 s each on 16 vCPUs (AMD EPYC, Intel Xeon)."]}